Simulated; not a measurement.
{"formula": "WO3", "space_group": "P2_1/c", "property": "point defect", "of": {"defect": "Ta on W's site", "site": ["W", "4e", 0.0331, 0.0301, 0.2807]}, "method": {"name": "DD-RSH-CAM supercell at one k-point, with the atoms relaxed from where r²SCAN left them after a search in PBEsol, and corrected for its size, with r²SCAN's changes of energy in a larger supercell of 128 atoms", "program": "VASP 6.6.1, with our DFT code for the band gap and the permittivities, and pydefect 0.10.1 for the correction", "known_error": "Four deep acceptors' levels were 0.4 to 1.2 eV deeper than measured; those tests had no larger supercell and no relaxation in the hybrid."}, "notes": ["Where Ta has a partly filled d or f shell, its levels are less sure, since its starting structures and spins are r²SCAN's, and a hybrid too can misplace such a shell.", "Only the nearest neighbours are listed, so longer bonds may be left out. An element's sites are numbered in the order in which the structure lists them.", "The remaining notes are on the crystal's structure and ground state.", "The gap in r²SCAN is typically 20 to 30% too narrow, by our tests."], "caution": "Some of these results are doubtful; see the notes after them.", "values": {"host_band_gap_eV": 3.74, "stable_charges": null, "transition_levels": [{"charges": "+2/-1", "above_valence_band_eV": null, "below_conduction_band_eV": null}]}, "structure": {"cell": {"a": 7.341, "b": 7.554, "c": 10.603, "beta": 133.12}, "sites": [["W", "4e", 0.0331, 0.0301, 0.2807], ["W", "4e", 0.4688, 0.5255, 0.7168], ["O", "4e", 0.0229, 0.2406, 0.7353], ["O", "4e", 0.2134, 0.0106, 0.9951], ["O", "4e", 0.2238, 0.0355, 0.5055], ["O", "4e", 0.2787, 0.5339, 0.2787], ["O", "4e", 0.2801, 0.5336, 0.7807], ["O", "4e", 0.5026, 0.7405, 0.2206]], "relaxed_in": "r²SCAN", "starting_structure": "a measured one from the Crystallography Open Database"}, "ground_state": {"method": "r²SCAN", "program": "our DFT code", "energy_above_hull_meV_per_atom": 0, "magnetic_order": "none"}, "notes_on_the_results": {"notes": ["Charges from +3 to −1 were calculated, in a supercell of 64 atoms whose images lie 10.5 Å apart. There, at one mean-value k-point, away from Γ, VASP relaxed 107 defect structures with PBEsol, and then, with r²SCAN, the best at each charge that the defect held. A relaxation stops, often at its first step in the second functional, once it is predicted to gain under 4 meV more in the first or 8 meV in the second, and that gain is counted. One that runs out of steps may have up to 50 meV left. The size correction (after Kumagai and Oba) uses a static permittivity of 11 to over 200 by axis. Each of two sites of W had its own search through the charges. The numbers here are for the site W1, on which the defect costs least in r²SCAN, to within 0.05 eV, at a charge of +2.", "VASP then relaxed the perfect cell and six of the defect's structures in DD-RSH-CAM, on the same lattice. The perfect cell's atoms moved by up to 0.16 Å, which gained 0.79 eV, and the defect's structures were given the same moves beforehand. The valence-band top is the perfect cell's highest level, moved by r²SCAN's step from its k-point to the true top. The gap of 3.74 eV is DD-RSH-CAM's by our DFT code on r²SCAN's structure, less the 0.02 eV by which relaxing narrowed it at the cell's k-point. These values leave out spin–orbit coupling, which narrows the ground state's gap by 0.08 eV. DD-RSH-CAM's share of exact exchange falls from 100% at short range to 19% at long range, which is the inverse of the crystal's electronic permittivity, and is half way between at 0.4 Å. Where a band edge is made of d levels whose shell isn't full, DD-RSH-CAM's gap can be far too wide: by 1 to 3 eV in the monoxides from MnO to NiO (Liu et al., 2020, J. Phys.: Condens. Matter 32, 015502). In our tests it is 0.7 eV too wide in TiO₂, whose shell is empty, and in LiCoO₂, whose cobalt has no moment, it is 6.5 eV where HSE06 gives 4.2.", "The study in r²SCAN has these doubts. The closed shell at a charge of +1 came out unstable beside a stable open one, from whose structure it wasn't started. So a lower form or spin of it may have been missed, and its energy and levels aren't settled. The hybrid started only from its structures, so a level beside a charge of +1 isn't settled here either.", "With r²SCAN, VASP also relaxed the states that are stable or nearly so in a larger supercell, of 128 atoms whose images lie 13.0 Å apart, and corrected them likewise. That changed their energies by +0.02 eV at +2, +0.01 eV at +1, +0.02 eV at 0 and +0.02 eV at −1. DD-RSH-CAM wasn't run in that cell, and its energies at those charges are given the same changes.", "As the Fermi level rises through the gap, the defect's charge seems to go from +2 to −1. (+2/−1) isn't settled, and came out 1.79 eV above the valence-band top and 1.95 eV below the conduction-band bottom. It takes more than one electron at once (negative U), and there the charge +1 lies 0.52 eV higher and 0 lies 0.14 eV higher.", "Counting from the valence-band top, the study from r²SCAN's energies, in HSE06's gap of 2.9 eV, has (+2/−1) at 1.00 eV. That puts (+2/−1) 1.90 eV below HSE06's conduction-band bottom. Not all of that study's levels are settled.", "At a charge of −1, it has 6 O at 1.80 to 2.19 Å, where W had 6 O at 1.73 to 2.16 Å. At a charge of +2, with one unpaired electron and 91% of the atoms' spin on two O, it has 6 O at 1.82 to 2.16 Å, where W had 5 O at 1.73 to 2.06 Å, and lies 0.6 Å off the site, and one O atom has moved 1.4 Å off its site.", "At a charge of +3 the run of a structure that isn't among the stable ones in r²SCAN didn't finish soundly, and is left out.", "The defect's own relaxation in DD-RSH-CAM gained 0.16 eV at +2, 0.15 eV at +1, 0.17 eV at 0 and 0.02 eV at −1.", "The following capture's numbers are only for information, and aren't settled, since one of its two states isn't counted as stable. At a charge of 0 the defect can capture an electron from the conduction-band bottom, which frees 2.09 eV. The atoms then move, by 4.4 amu^½ Å in mass-weighted distance, and give 1.73 eV to phonons, so the emission peaks at 0.37 eV. Of that relaxation, 0.36 eV is the correction for the cell's size, mostly for the ions' polarisation beyond it. The motion and its forces are only those within the cell. By the forces that set off that motion, the phonons' mean energy is 54 meV, and so the Huang–Rhys factor is 32. That makes the band 0.72 eV wide at half its height in the cold, and 0.81 eV at 300 K. The two states' parabolas cross 0.02 eV up, which is the classical barrier to capture without light. Any error in DD-RSH-CAM's gap passes into these energies. This capture is at the level (0/−1), 1.65 eV above the valence-band top and 2.09 eV below the conduction-band bottom. That isn't among the levels above, since the state at a charge of 0 misses being stable by 0.14 eV where it comes nearest. In that state, with one unpaired electron and 72% of the atoms' spin on one O, it has 6 O at 1.82 to 2.09 Å, where W had 5 O at 1.73 to 2.06 Å, and lies 0.3 Å off the site.", "The levels on the other site are only for information, and are from r²SCAN's energies in the first supercell, counted from HSE06's valence-band top. On W2 it costs 0.01 eV more in mid-gap, and has (+3/+2) at 0.19 eV; (+2/−1) at 1.00 eV."]}, "run_times": {"this_property": ["Our DFT code, r²SCAN DFPT permittivity and Born charges with their ground state (32 atoms, 36 k-points, 36-point k-mesh for the density and further k-points of its own for the field's response): 2.5 min on 16 vCPUs (AMD EPYC).", "Our DFT code, RPA@r²SCAN dielectric matrix at one q-point with its ground state (32 atoms, 2 k-points, 1,790 empty bands, 150 eV screening cutoff): 66 s on 16 vCPUs (AMD EPYC).", "Our DFT code, DD-RSH-CAM single point (32 atoms, 3×3×3 k-mesh): 2.5 min on 16 vCPUs (AMD EPYC).", "Our DFT code, DD-RSH-CAM's screened stand-in single point with band energies (32 atoms, 3×3×3 k-mesh, bands at 6 k-points): 5.2 min on 16 vCPUs (AMD EPYC).", "Our DFT code, HSE06 single point with band energies (32 atoms, 3×3×3 k-mesh, bands at 6 k-points): 4.5 min on 16 vCPUs (AMD EPYC).", "Our DFT code, r²SCAN single point with band energies (32 atoms, 54 k-points, bands at 4 k-points): 7 s on 16 vCPUs (AMD EPYC).", "Our DFT code, r²SCAN DFPT Γ-point phonons, permittivity and Born charges with their ground state (32 atoms, 36 k-points, 36-point k-mesh for the density and further k-points of its own for the field's response): 10 s on one H100 GPU.", "Our DFT code, r²SCAN DFPT Γ-point phonons with their ground state (32 atoms, 128 k-points): 2.9 min on 16 vCPUs (AMD EPYC).", "pydefect, finite-size charge corrections, 136 runs: 2 to 4 s each on 4 vCPUs, summing to 6.2 min.", "Its runs, timed or not, include those on the perfect crystal, and the semilocal search for the defect's structures."]}}